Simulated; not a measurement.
{"formula": "EuB5O7F3", "space_group": "Cmc2_1", "property": "relaxed structure and formation energy", "method": {"name": "r²SCAN", "program": "dft", "known_error": "On oxides and halides in our tests, it missed measured formation enthalpies by 0.07 eV per atom and volumes by 1% on average. Its competing phases and elements may have used any of our builds. Put on one zero, their energies agreed within 0.13 meV per atom in nine of ten, but about one magnetic run in fifty ended in another state."}, "notes": ["A learned potential took the relaxation's first steps, and DFT finished it. No distortion of lower symmetry was looked for, except any that an order of spins or orbitals brings, so the crystal may be unstable against one.", "The hull is built from a list of measured and predicted phases of these elements, in the same method. Most of those were relaxed by a learned potential and then loosely by DFT, which in a few left the potential's cell as it was.", "A label such as B1 counts that element's sites, in the structure's order.", "Our list of phases has no other structure of this formula, so none was compared.", "r²SCAN can make the volume of a compound of divalent Eu 5% too small.", "r²SCAN can choose the wrong magnetic order, or give one to a crystal that really has none."], "caution": "Some of these results are doubtful; see the notes after them.", "values": {"formation_energy_eV_per_atom": -2.925, "energy_above_hull_meV_per_atom": 0, "cohesive_energy_eV_per_atom": 6.4, "band_gap_eV": 1.65, "gap_is_direct": true, "least_direct_gap_eV": 1.65, "density_g_per_cm3": 3.55, "volume_Å3_per_atom": 10.97, "magnetic_order": "ferromagnetic", "kind_of_order_is_decided_in_this_method": false, "net_moment_μB_per_formula_unit": 7.0, "dimensions_of_bonding": 3, "is_polar": true, "nearest_neighbours_Å": {"B–O": 1.36, "B–F": 1.42, "Eu–F": 2.45}, "neighbours": {"Eu": "3 F (1 at 2.45 and 2 at 2.58 Å) and 6 O (2 at 2.59, 2 at 2.60 and 2 at 2.63 Å)", "B1 and B2": "1 F at 1.42 Å and 3 O at 1.44 to 1.54 Å", "B3": "3 O (2 at 1.36 and 1 at 1.37 Å)", "O1": "3 B (1 at 1.52 and 2 at 1.54 Å)", "O2, O3 and O4": "2 B at 1.36 to 1.45 Å (122 to 127° apart) and 1 Eu at 2.59 to 2.63 Å", "F1 and F2": "1 B at 1.42 Å and 1 Eu at 2.45 to 2.58 Å"}, "lowest_mixture_of_other_formulas": [{"formula": "B2O3", "space_group": "P3_121", "share_of_atoms": 0.727, "formation_energy_eV_per_atom": -2.544, "structure_is_from": "the Materials Project"}, {"formula": "Eu5F12", "space_group": "I4/m", "share_of_atoms": 0.19, "formation_energy_eV_per_atom": -4.224, "structure_is_from": "our own calculations"}, {"formula": "Eu(BF4)2", "space_group": "C2/m", "share_of_atoms": 0.074, "formation_energy_eV_per_atom": -3.423, "structure_is_by_analogy": true}, {"formula": "B6O", "space_group": "R-3m", "share_of_atoms": 0.01, "formation_energy_eV_per_atom": -0.753, "structure_is_from": "the Materials Project"}], "energy_above_that_mixture_meV_per_atom": -15}, "structure": {"cell": {"a": 10.015, "b": 8.674, "c": 8.081}, "sites": [["Eu", "4a", 0, 0.2409, 0], ["B", "4a", 0, 0.1748, 0.3857], ["B", "8b", 0.135, 0.3573, 0.58], ["B", "8b", 0.2337, 0.2345, 0.3269], ["O", "4a", 0, 0.3104, 0.5041], ["O", "8b", 0.1146, 0.1753, 0.2783], ["O", "8b", 0.1497, 0.2875, 0.7417], ["O", "8b", 0.2429, 0.3163, 0.4706], ["F", "4a", 0, 0.0407, 0.4865], ["F", "8b", 0.132, 0.4796, 0.0959]], "relaxed_in": "r²SCAN", "before_relaxation": {"source": "a guess, made by putting other elements into another crystal's structure, and relaxing or resizing it with learned potentials", "space_group": "Cmc2_1", "cell": {"a": 10.024, "b": 8.791, "c": 8.147}, "sites": [["Eu", "4a", 0, 0.2502, 0], ["B", "4a", 0, 0.1709, 0.376], ["B", "8b", 0.1337, 0.3472, 0.5787], ["B", "8b", 0.2351, 0.2303, 0.3273], ["O", "4a", 0, 0.2946, 0.5061], ["O", "8b", 0.1149, 0.1812, 0.2704], ["O", "8b", 0.1472, 0.2906, 0.7449], ["O", "8b", 0.2436, 0.3002, 0.4762], ["F", "4a", 0, 0.0277, 0.4591], ["F", "8b", 0.1297, 0.4903, 0.081]]}}, "notes_on_the_results": {"notes": ["The lowest orders that were compared lie within 1 meV per magnetic atom of each other, so in this method the crystal would order only below about 10 K, if at all, unless other pairs of spins couple more strongly.", "Through its 6 O and 3 F, Eu shares edges with 3 B, and corners with 9 B. Through its 3 O and 1 F, B1 shares an edge with 1 Eu, and corners with 1 Eu and 4 B (B–O–B 117 to 122°). Through its 3 O and 1 F, B2 shares corners with 3 Eu and 4 B (B–O–B 117 to 127°). Through its 3 O, B3 shares an edge with 1 Eu, and corners with 1 Eu and 3 B (B–O–B 122 to 127°).", "The formation energy is relative to distorted bcc Eu (antiferromagnetic in r²SCAN), α-rhombohedral B, O₂ molecules and F₂ molecules.", "The relaxed crystal is itself among the listed phases, one built by analogy with a form of CaB₅O₇F₃.", "The magnetic order is undecided, since the lowest states are too close to rank with confidence.", "The gap depends on the order: in r²SCAN and on the same k-points, another state, with opposed spins and no net moment, has a gap that is 0.06 eV wider.", "The band gap is direct, at Γ. Both edges of the gap belong to the majority spin. The valence bands are as high at the zone-boundary point k = (1, 0, 0), to within 0.01 eV. r²SCAN puts europium's filled 4f states too high, so the real gap may be much wider than r²SCAN's. Here k is in the reciprocal axes of the conventional cell."]}, "run_times": {"relaxation_and_ground_state": ["The learned potential PET-OMat, first guess at the structure, which DFT may not use (32 atoms): 13 s on 4 vCPUs (AMD EPYC).", "r²SCAN single point, 2 runs (32 atoms, 32 k-points, spin-polarised): 33 s (light settings) and 43 s on 4 vCPUs (Intel Xeon).", "r²SCAN single point, 11 runs (spin-polarised): from 12 s (64 atoms, 16 k-points, light settings) to 89 s (64 atoms, 64 k-points) on 16 vCPUs, summing to 5.4 min.", "r²SCAN relaxation (32 atoms, 32 k-points, spin-polarised, 8 steps): 47 s on 16 vCPUs (Intel Xeon).", "r²SCAN single point with band energies, 2 runs (32 atoms, 128 k-points, spin-polarised): 46 s (bands at 24 k-points) and 74 s (bands at 59 k-points) on 16 vCPUs (Intel Xeon).", "Together these used 2.3 vCPU-hours."]}}